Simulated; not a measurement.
{"film": "amorphous In–W oxide (In:W = 14:1)", "defect": "one added H", "series": "Added H atoms in amorphous In–W oxide (In:W = 14:1), from site to site", "method": "Plane-wave PAW DFT in our DFT code, at the one k-point (¼, ¼, ¼) and at the film's own fixed lattice. r²SCAN found the structures, with the middle of a smooth cutoff at 330 eV in the searches and then at 540 eV. HSE06, DD-PBE0 and HISS are single points at those structures, at 510 eV. DD-PBE0 has 1/ε∞ = 0.24 of exact exchange, by the film's calculated ε∞, and HISS is a double range-separated hybrid. An even number of electrons was relaxed without spin, and then tested for a lower magnetic state in r²SCAN, but in the hybrids' single points only at saddles with a narrow gap, and where W has about a fifth or more of r²SCAN's highest filled level. \"HSE06, relaxed\" is no single point, but has each structure converged again in HSE06. At each charge DFT relaxed starting structures about the site, and for a full shell that stayed there a learned potential proposed more. The lowest form at the site was taken, which needn't be the lowest in the cell. Where hops were searched, it then settled, step by step, into any lower minimum that it reaches with its electrons kept, either over less than 0.2 eV or, if that minimum is no hop away, by a way no higher than its lowest hop. Values are for the settled form unless they say otherwise. No search was made for single electrons on one or two W ions, which r²SCAN may not hold. H was searched throughout one sphere, of radius 3.5 Å about an O, so its forms lie at different places. At +1 it's a hydroxyl. At −1 it was searched as H⁻ on metal, and separately as a hydroxyl beside two electrons that metals trap within 4.2 Å of the H, and a level takes the lower of those in each method unless it says otherwise. That second search mostly began by drawing two metals together as the O between them made way, or by making room for a lone pair on any Sn, Sb or Ge. It had no learned potential, hops or settling, so how fast its form arises is unknown, and charge 0 wasn't started from it. A hop moves an O or H by over 1.5 Å to another site, or changes what an H is bonded to. It keeps any trapped electrons at every minimum and saddle on its way, and in r²SCAN has a barrier back of at least 0.15 eV. Its barrier is r²SCAN's highest saddle over the start, with no zero-point energy or correction for images. Where it has several, those within 0.1 eV of that one were tested too, and some lower ones, as where its prefactor is large. Its rate adds the waiting time over any of them that lengthens the wait by a quarter or more in some method. An untested one may still be the slowest. A rate is along that one way, and counts no time in any minimum but the start. A hop's end may fall further. A single hop may be undone, so these aren't the activation energies of diffusion. Climbing-image nudged elastic bands (NEBs) ran towards the likeliest neighbouring minima. A saddle was sought at each hump, and any that converged was relaxed down both sides, until saddles, or NEBs with no hump, joined the two ends, or a few rounds had run. The lowest hops found are given, with each sort of end in turn. Rates are from harmonic transition-state theory with quantum modes and no thermal expansion, times Skodje and Truhlar's tunnelling factor for a parabolic barrier. A prefactor is one saddle's rate divided by exp(−barrier/kT), so it includes the zero-point energy, which the barrier leaves out. Every method's rate has r²SCAN's prefactor, in which any other mode within 15 cm⁻¹ of zero counts as 15. The modes are the whole cell's, at the lower cutoff. Structures and charges are r²SCAN's. A metal counts as bonded to O and to H within 2.65 and 2.45 Å for In and 2.55 and 2.25 Å for W. A bond to O is broken or made if it passes that by 0.15 Å on both sides. Coordinates are in Å from the O, the vacant site, the H or the middle of two H.", "film's_making": "The film is modelled by 6 cubic and periodic cells of 156 atoms, with no surface and no hydrogen of their own. They're fully oxidised (In at +3, W at +6), so no cation dopes them, and they have no carriers. A learned potential cooled each from a melt, at 30 K/ps from 1,900 to 700 K, at no pressure. Its cations began mixed at random, and cells so small can't show whether they would separate. 1 more of this film's cells was dropped for beginning to crystallise. r²SCAN relaxed the cells to zero pressure, though a cube keeps a shear stress, mostly of 1 to 2 GPa, and aged them: it put a vacancy (neutral, and +2) or a proton at each O, or a hydride beside each metal atom, relaxed, undid that and relaxed again, and kept forms that were over 0.04 eV lower with no O–O or metal–metal bond. A wider search can still find lower ones. A sputtered or ALD film isn't made so, and its structure may differ.", "known_errors": "A random sample of defects was repeated, across some tens of amorphous oxides of In or Sn with various other cations. At the same structures, 55 r²SCAN barriers differed in VASP by 0.04 eV (root mean square; 5% of their mean). Against the RPA at the same structures, 227 barriers differed by 14% of their mean in r²SCAN, 8% in HSE06, 7% in DD-PBE0 and 18% in HISS (root mean squares). On average r²SCAN's were 7% lower, and HISS's 7% higher. The following tests are of the same methods in amorphous In–Ga–Zn oxides, and not in this film. At 34 sites r²SCAN's search was repeated with twice the effort and another seed. Of their 50 lowest barriers, 37 stayed within 0.05 eV. The rest moved by a median of 24%, and three several-fold, mostly as the defect began in another form. At the full cutoff and with opposite finite differences, 12 hops' r²SCAN prefactors moved by 0.08 of a decade (root mean square; 20%), but the harmonic approximation itself wasn't tested. Converged again in cells eight times as large, in r²SCAN at the lower cutoff, 61 barriers moved by 0.10 eV (root mean square; 12% of their mean), and most where the defect rearranges the film widely. Nine more had saddles whose filled level lay over r²SCAN's conduction edge or within 0.3 eV of it, and at least four of those ionised. Even with their electrons kept at the defect, the nine fell by 25% on average (17% in HSE06 at those structures), and two by over 75%. ", "lab_check": "Nothing that this method gives for defects in this film has been checked against measurements. Against six measured amorphous oxides with Sn or Mg, HSE06's gaps were on average 31% too narrow, and HISS's and DD-PBE0's 12 and 15% off (root mean squares). What follows is of the same method in oxides of In, Ga and Zn alone. We found no measurement of single hops in a film, or of H⁻'s, so only H⁺'s long-range diffusion was tested. For H⁺ in crystalline In₂O₃, HSE06's diffusivity at 450 °C was 6 times the measured one, within our bar of 30 times, but its activation energy was 44% (0.21 eV) too high, which misses our bar of 25%. In amorphous InGaZnO₄, HSE06's diffusivity (a geometric mean of eight cells) was off from four measured ones by a factor of 12 (from the logarithms' root mean square), within the bar of 30, being about 12 times too low at 100 °C and 19 times too high at 400. Its activation energy was 54% (0.44 eV) over the slope through those four, which misses the bar of 25%, and the other methods' were 46 to 68% over. The search was widened after the first comparison, in which HSE06 had a factor of 14 and 61%. The four are from one study, by way of a later paper's figure, of films rich in H whose ratio we took to be 1:1:1, and don't lie on one line: deuterium's slope up to 200 °C is 0.89 eV, and H's from 300 °C is 1.29. In crystalline ZnO, where we set no bar as measured slopes disagree, HSE06's diffusivity at 300 °C was about 85 times two measured ones, which traps may lower. Models of films' anneals and transistors' drift that were built on like calculations have missed their tests against measurements.", "cell": {"atoms": "In56 W4 O96", "side_Å": 12.8, "film's_density_g/cm³": 7.04}, "site": "cell 3, site 106, an O that was chosen at random, apart from its cell's others", "charges": [{"charge": "+1", "start": {"hydrogen_is": "a hydroxyl", "hydrogen": [{"nearest_O_Å": 1.007, "next_O_Å": 1.64, "between_those_O_Å": 2.57, "nearest_O's_metals": "In at 2.11 Å (4 O), In at 2.20 Å (5 O), In at 2.25 Å (6 O)", "Bader_charge_e": 0.62}]}, "search": "32 relaxations at neighbouring places, 32 NEBs and 34 saddles, after pooling with another search in this cell", "hops": [{"hop": "the proton moves to another O", "saddles_on_the_way": 1, "at_the_highest": "a rearrangement on the way", "H_moves_Å": [0.48], "film's_change": {"furthest_move": "In by 0.91 Å", "move_over_0.5_Å": "1 In and 3 O", "bonds_broken": "4 In–O", "bonds_made": "3 In–O"}, "saddle": {"its_unstable_mode_moves_most": "O", "hydrogen": [{"nearest_O_Å": 1.012, "next_O_Å": 1.6, "between_those_O_Å": 2.56, "nearest_O's_metals": "In at 2.18 Å (6 O), In at 2.20 Å (5 O), In at 2.27 Å (6 O)", "Bader_charge_e": 0.62}], "moving_O's_metals": "In at 2.13 Å (6 O), In at 2.24 Å (6 O), In at 2.42 Å (6 O), In at 2.61 Å (5 O)", "atoms_within_3.5_Å_of_the_moving_O_xyz": "O 0.00 0.00 0.00; In -0.74 1.99 -0.17; In 1.03 -1.98 -0.10; In -0.22 -0.04 2.41; In -0.02 -0.11 -2.61; O 0.27 -2.12 1.89; O 1.48 2.39 -0.73; O -0.81 1.78 -2.28; O 2.88 -1.05 0.09; In 2.83 1.09 0.49; O 1.75 0.89 2.40; O -2.77 1.42 0.43; O 1.32 -1.76 -2.35; O -2.21 -0.90 2.19; O -0.72 -3.08 -0.70", "imaginary_wavenumber_cm⁻¹": 104}, "end": {"hydrogen_is": "a hydroxyl", "hydrogen": [{"nearest_O_Å": 1.008, "next_O_Å": 1.64, "between_those_O_Å": 2.6, "nearest_O's_metals": "In at 2.18 Å (6 O), In at 2.19 Å (5 O), In at 2.26 Å (6 O)", "Bader_charge_e": 0.62}]}, "end_over_the_start_eV": {"r²SCAN": 0.21, "HSE06": 0.17, "DD-PBE0": 0.18, "HISS": 0.13, "HSE06, relaxed": 0.16}, "barrier_eV": {"r²SCAN": 0.37, "HSE06": 0.37, "DD-PBE0": 0.37, "HISS": 0.36, "HSE06, relaxed": 0.35}, "barrier's_range_across_methods": {"eV": 0.03, "percent_of_their_mean": 7}, "zero-point_change_eV": 0.0, "rates": {"100 °C": {"prefactor_THz": 7.0, "log10_of_the_rate_per_second": {"r²SCAN": 7.8, "HSE06": 7.9, "DD-PBE0": 7.9, "HISS": 8.0, "HSE06, relaxed": 8.2}, "range_in_decades": 0.4, "H's_rate_over_D's": 1.1}, "250 °C": {"prefactor_THz": 7.3, "log10_of_the_rate_per_second": {"r²SCAN": 9.3, "HSE06": 9.3, "DD-PBE0": 9.3, "HISS": 9.4, "HSE06, relaxed": 9.5}, "range_in_decades": 0.3, "H's_rate_over_D's": 1.0}, "400 °C": {"prefactor_THz": 7.3, "log10_of_the_rate_per_second": {"r²SCAN": 10.1, "HSE06": 10.1, "DD-PBE0": 10.1, "HISS": 10.2, "HSE06, relaxed": 10.3}, "range_in_decades": 0.2, "H's_rate_over_D's": 1.0}}}, {"hop": "the proton moves to another O", "saddles_on_the_way": 2, "at_the_highest": "H turns on its O", "H_moves_Å": [2.32], "film's_change": {"furthest_move": "In by 0.93 Å", "move_over_0.5_Å": "4 In and 3 O", "bonds_broken": "5 In–O", "bonds_made": "4 In–O"}, "saddle": {"its_unstable_mode_moves_most": "H", "hydrogen": [{"nearest_O_Å": 0.984, "next_O_Å": 1.95, "between_those_O_Å": 2.78, "nearest_O's_metals": "In at 2.15 Å (5 O), In at 2.26 Å (5 O), In at 2.35 Å (6 O)", "Bader_charge_e": 0.6}], "atoms_within_3.5_Å_of_the_moving_H_xyz": "H 0.00 0.00 0.00; O 0.65 0.39 0.63; O -0.34 -0.14 -1.92; O -2.13 0.57 0.48; In -0.39 2.23 0.27; O -0.67 -2.18 0.25; In 1.41 -1.74 0.61; In -2.32 0.73 -1.66; In 0.56 0.44 2.97; In -0.86 -2.23 -1.98; O 3.03 -0.81 -0.37; In -2.81 -1.48 0.51; O -0.75 2.18 2.29; O -1.43 2.69 -1.45; O 1.34 -1.55 2.73", "imaginary_wavenumber_cm⁻¹": 373}, "end": {"hydrogen_is": "a hydroxyl", "hydrogen": [{"nearest_O_Å": 0.97, "next_O_Å": 2.15, "between_those_O_Å": 3.0, "nearest_O's_metals": "In at 2.22 Å (6 O), In at 2.27 Å (6 O), In at 2.28 Å (6 O)", "Bader_charge_e": 0.58}]}, "end_over_the_start_eV": {"r²SCAN": 0.0, "HSE06": 0.0, "DD-PBE0": 0.0, "HISS": -0.08, "HSE06, relaxed": -0.02}, "barrier_eV": {"r²SCAN": 0.43, "HSE06": 0.43, "DD-PBE0": 0.43, "HISS": 0.4, "HSE06, relaxed": 0.42}, "barrier's_range_across_methods": {"eV": 0.03, "percent_of_their_mean": 7}, "zero-point_change_eV": -0.02, "rates": {"100 °C": {"prefactor_THz": 62.0, "log10_of_the_rate_per_second": {"r²SCAN": 8.0, "HSE06": 8.0, "DD-PBE0": 8.0, "HISS": 8.4, "HSE06, relaxed": 8.1}, "range_in_decades": 0.4, "H's_rate_over_D's": 1.3}, "250 °C": {"prefactor_THz": 64.0, "log10_of_the_rate_per_second": {"r²SCAN": 9.7, "HSE06": 9.7, "DD-PBE0": 9.7, "HISS": 10.0, "HSE06, relaxed": 9.8}, "range_in_decades": 0.3, "H's_rate_over_D's": 1.2}, "400 °C": {"prefactor_THz": 67.0, "log10_of_the_rate_per_second": {"r²SCAN": 10.6, "HSE06": 10.6, "DD-PBE0": 10.6, "HISS": 10.9, "HSE06, relaxed": 10.7}, "range_in_decades": 0.2, "H's_rate_over_D's": 1.2}}}, {"hop": "the proton moves to another O", "saddles_on_the_way": 3, "at_the_highest": "a rearrangement on the way", "H_moves_Å": [2.98], "film's_change": {"furthest_move": "O by 0.95 Å", "move_over_0.5_Å": "4 O and 2 In", "bonds_broken": "7 In–O", "bonds_made": "3 In–O"}, "saddle": {"its_unstable_mode_moves_most": "In", "hydrogen": [{"nearest_O_Å": 0.973, "next_O_Å": 1.92, "between_those_O_Å": 2.66, "nearest_O's_metals": "In at 2.14 Å (5 O), In at 2.23 Å (5 O), In at 2.28 Å (6 O)", "Bader_charge_e": 0.57}], "moving_O's_metals": "In at 2.11 Å (6 O), In at 2.22 Å (6 O), In at 2.46 Å (6 O)", "atoms_within_3.5_Å_of_the_moving_O_xyz": "O 0.00 0.00 0.00; In -0.73 1.97 -0.19; In 1.02 -1.97 -0.09; In -0.26 -0.03 2.45; In -0.03 -0.28 -2.76; O 0.25 -2.10 1.90; O 1.48 2.38 -0.73; In 2.80 1.08 0.52; O -2.70 1.38 0.54; O 2.89 -1.05 0.07; O 1.72 0.89 2.42; O -0.63 1.85 -2.46; O -0.75 -3.06 -0.69; O -2.23 -0.92 2.23; O 1.37 -1.81 -2.37", "imaginary_wavenumber_cm⁻¹": 141}, "end": {"hydrogen_is": "a hydroxyl", "hydrogen": [{"nearest_O_Å": 1.03, "next_O_Å": 1.46, "between_those_O_Å": 2.49, "nearest_O's_metals": "In at 2.15 Å (5 O), In at 2.21 Å (6 O), In at 2.32 Å (6 O)", "Bader_charge_e": 0.61}]}, "end_over_the_start_eV": {"r²SCAN": 0.42, "HSE06": 0.37, "DD-PBE0": 0.38, "HISS": 0.37, "HSE06, relaxed": 0.36}, "barrier_eV": {"r²SCAN": 0.81, "HSE06": 0.85, "DD-PBE0": 0.85, "HISS": 0.88, "HSE06, relaxed": 0.82}, "barrier's_range_across_methods": {"eV": 0.07, "percent_of_their_mean": 8}, "zero-point_change_eV": -0.02, "rates": {"100 °C": {"prefactor_THz": 56.0, "log10_of_the_rate_per_second": {"r²SCAN": 2.8, "HSE06": 2.3, "DD-PBE0": 2.3, "HISS": 1.9, "HSE06, relaxed": 2.6}, "range_in_decades": 0.9, "H's_rate_over_D's": 0.9}, "250 °C": {"prefactor_THz": 61.0, "log10_of_the_rate_per_second": {"r²SCAN": 5.9, "HSE06": 5.6, "DD-PBE0": 5.6, "HISS": 5.3, "HSE06, relaxed": 5.8}, "range_in_decades": 0.6, "H's_rate_over_D's": 0.9}, "400 °C": {"prefactor_THz": 66.0, "log10_of_the_rate_per_second": {"r²SCAN": 7.7, "HSE06": 7.5, "DD-PBE0": 7.4, "HISS": 7.2, "HSE06, relaxed": 7.6}, "range_in_decades": 0.5, "H's_rate_over_D's": 0.9}}}, {"hop": "the proton moves to another O", "saddles_on_the_way": 3, "H_moves_Å": [3.79], "film's_change": {"furthest_move": "O by 0.93 Å", "move_over_0.5_Å": "5 O and 3 In", "bonds_broken": "5 In–O", "bonds_made": "5 In–O"}, "saddle": {"its_unstable_mode_moves_most": "H", "hydrogen": [{"nearest_O_Å": 1.164, "next_O_Å": 1.27, "between_those_O_Å": 2.37, "nearest_O's_metals": "In at 2.12 Å (4 O), In at 2.20 Å (6 O), In at 2.23 Å (5 O)", "Bader_charge_e": 0.59}], "atoms_within_3.5_Å_of_the_moving_H_xyz": "H 0.00 0.00 0.00; O 0.91 -0.57 -0.46; O -1.04 0.09 0.72; In -0.70 -1.98 0.16; In 1.94 0.96 0.74; O 1.29 2.04 -1.14; In -2.10 1.76 -0.02; In 0.71 -0.85 -2.55; O 0.88 0.87 2.54; O -2.28 -0.01 -1.96; In -1.31 0.40 2.91; O -0.63 -2.46 -2.03", "imaginary_wavenumber_cm⁻¹": 787}, "end": {"hydrogen_is": "a hydroxyl", "hydrogen": [{"nearest_O_Å": 1.0, "next_O_Å": 1.65, "between_those_O_Å": 2.54, "nearest_O's_metals": "In at 2.17 Å (5 O), In at 2.19 Å (5 O), In at 2.38 Å (6 O)", "Bader_charge_e": 0.61}]}, "end_over_the_start_eV": {"r²SCAN": 0.41, "HSE06": 0.41, "DD-PBE0": 0.42, "HISS": 0.39, "HSE06, relaxed": 0.39}, "barrier_eV": {"r²SCAN": 0.99, "HSE06": 1.0, "DD-PBE0": 1.01, "HISS": 1.07, "HSE06, relaxed": 1.0}, "barrier's_range_across_methods": {"eV": 0.08, "percent_of_their_mean": 8}, "zero-point_change_eV": -0.09, "rates": {"100 °C": {"prefactor_THz": 84.0, "log10_of_the_rate_per_second": {"r²SCAN": 0.6, "HSE06": 0.4, "DD-PBE0": 0.3, "HISS": -0.5, "HSE06, relaxed": 0.5}, "range_in_decades": 1.1, "H's_rate_over_D's": 3.6}, "250 °C": {"prefactor_THz": 33.0, "log10_of_the_rate_per_second": {"r²SCAN": 4.0, "HSE06": 3.9, "DD-PBE0": 3.8, "HISS": 3.2, "HSE06, relaxed": 3.9}, "range_in_decades": 0.8, "H's_rate_over_D's": 2.5}, "400 °C": {"prefactor_THz": 21.0, "log10_of_the_rate_per_second": {"r²SCAN": 5.9, "HSE06": 5.8, "DD-PBE0": 5.8, "HISS": 5.3, "HSE06, relaxed": 5.9}, "range_in_decades": 0.6, "H's_rate_over_D's": 2.1}}}]}, {"charge": "−1", "start": {"hydrogen_is": "H on metal", "hydrogen": [{"nearest_O_Å": 2.224, "its_metals": "In at 1.72 Å (5 O)", "Bader_charge_e": -0.36}]}, "search": "43 relaxations at neighbouring places, 15 NEBs and 20 saddles", "ionising": "It can give electrons to the conduction band, as it becomes a hydroxyl. In r²SCAN the lowest such way found has its top 0.63 eV over the start. That is only an upper bound, and has no rate, since the band lies well over its true edge at this k-point. That way is lower than any hop that was found at this charge, so in r²SCAN it would probably ionise first.", "hops": [{"hop": "H moves among the metals", "saddles_on_the_way": 1, "H_moves_Å": [1.99], "film's_change": {"furthest_move": "O by 1.46 Å", "move_over_0.5_Å": "6 O", "bonds_broken": "8 In–O", "bonds_made": "4 In–O"}, "saddle": {"its_unstable_mode_moves_most": "H", "hydrogen": [{"nearest_O_Å": 2.143, "its_metals": "In at 1.89 Å (5 O), W at 2.07 Å (5 O), In at 2.34 Å (5 O)", "Bader_charge_e": -0.51}], "atoms_within_3.5_Å_of_the_moving_H_xyz": "H 0.00 0.00 0.00; In 1.43 1.02 -0.70; W -1.09 1.13 1.34; O -2.03 -0.21 0.65; In -1.55 -0.74 -1.59; O 0.80 1.83 1.36; O 2.35 -0.91 -0.71; O -1.06 2.40 -0.12; O 0.33 0.92 -2.51; O 0.21 -1.92 -2.03; O -0.54 0.36 2.90; O 0.86 -2.51 1.52; In 1.44 -2.74 -0.49; In 1.00 -1.10 3.03; O -2.79 0.92 -1.84", "imaginary_wavenumber_cm⁻¹": 157}, "end": {"hydrogen_is": "H on metal", "hydrogen": [{"nearest_O_Å": 2.269, "its_metals": "In at 1.83 Å (4 O), W at 1.94 Å (5 O)", "Bader_charge_e": -0.46}]}, "end_over_the_start_eV": {"r²SCAN": 0.66, "HSE06": 0.63, "DD-PBE0": 0.64, "HISS": 0.6, "HSE06, relaxed": 0.64}, "barrier_eV": {"r²SCAN": 0.95, "HSE06": 0.91, "DD-PBE0": 0.92, "HISS": 0.9, "HSE06, relaxed": 0.93}, "barrier's_range_across_methods": {"eV": 0.06, "percent_of_their_mean": 6}, "zero-point_change_eV": 0.02, "rates": {"100 °C": {"prefactor_THz": 0.76, "log10_of_the_rate_per_second": {"r²SCAN": -1.0, "HSE06": -0.4, "DD-PBE0": -0.5, "HISS": -0.2, "HSE06, relaxed": -0.7}, "range_in_decades": 0.8, "H's_rate_over_D's": 1.1}, "250 °C": {"prefactor_THz": 0.79, "log10_of_the_rate_per_second": {"r²SCAN": 2.7, "HSE06": 3.2, "DD-PBE0": 3.0, "HISS": 3.3, "HSE06, relaxed": 2.9}, "range_in_decades": 0.6, "H's_rate_over_D's": 1.1}, "400 °C": {"prefactor_THz": 0.8, "log10_of_the_rate_per_second": {"r²SCAN": 4.8, "HSE06": 5.1, "DD-PBE0": 5.0, "HISS": 5.2, "HSE06, relaxed": 4.9}, "range_in_decades": 0.4, "H's_rate_over_D's": 1.1}}}], "notes": ["It also shifts to and from a neighbouring place, over less than 0.2 eV and with too low a barrier back to count as a hop."]}], "note_on_the_runs": "A run of rough relaxations has up to four, with the time of all and the steps of the longest.", "run_times": ["rough r²SCAN relaxations of a search, in our DFT code, 21 runs (157 atoms): 217 to 1,581 s each on 4 vCPUs (AMD EPYC, Intel Xeon).", "rough r²SCAN bands, with their saddles and descents, in our DFT code, 47 runs (157 atoms): 160 to 5,182 s each on 4 vCPUs (AMD EPYC, Intel Xeon).", "r²SCAN saddle search and single point, in our DFT code, 7 runs (157 atoms): 321 to 1,738 s each on 8 vCPUs (AMD EPYC, AMD EPYC 9755, Intel Xeon).", "a rough r²SCAN saddle and its descents, in our DFT code (157 atoms): 376 s on 4 vCPUs (AMD EPYC 9755).", "single points in HSE06, DD-PBE0, HISS, with the search for lower states, in our DFT code, 10 runs (157 atoms): 41 to 65 s each on one H100.", "HSE06 saddle search and single point, in our DFT code, 5 runs (157 atoms): 32 to 40 s each on one H100.", "r²SCAN relaxation and single point, in our DFT code, 5 runs (157 atoms): 293 to 1,256 s each on 8 vCPUs (AMD EPYC, AMD EPYC 9755, Intel Xeon).", "HSE06 relaxation and single point, in our DFT code, 5 runs (157 atoms): 23 to 29 s each on one H100.", "the whole cell's rough r²SCAN force constants, by finite differences, in our DFT code, 8 runs (157 atoms): 160 to 213 s each on one H100.", "single points in r²SCAN, HSE06, DD-PBE0, HISS, with the search for lower states, in our DFT code, 2 runs (157 atoms): 50 to 54 s each on one H100."]}